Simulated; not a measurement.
{"formula": "GaVO4", "space_group": "C2/m", "property": "point defect", "of": {"defect": "Cl on O's site", "site": ["O", "4i", 0.1366, 0, 0.9978]}, "method": {"name": "HSE06 supercell at one k-point, with the atoms held where r²SCAN left them after a search in PBEsol, and corrected for its size", "program": "VASP 6.6.1, with our DFT code for the band gap and the permittivities, and pydefect 0.10.1 for the correction"}, "notes": ["Only the nearest neighbours are listed, so longer bonds may be left out.", "In such a compound of V, HSE06's gap may be too wide as well as too narrow, and the levels' depths err with it.", "The remaining notes are on the crystal's structure and ground state.", "In our tests on thirteen oxides of pentavalent V, the gap in r²SCAN was from 13% narrower than the measured one to 30% wider, and more often wider."], "caution": "Some of these results are doubtful; see the notes after them.", "structure": {"cell": {"a": 12.028, "b": 3.615, "c": 6.548, "beta": 107.58}, "sites": [["Ga", "4i", 0.1991, 0, 0.3076], ["V", "4i", 0.0996, 0, 0.7348], ["O", "4i", 0.0488, 0, 0.3491], ["O", "4i", 0.1366, 0, 0.9978], ["O", "4i", 0.2557, 0, 0.6515], ["O", "4i", 0.3712, 0, 0.3046]], "relaxed_in": "r²SCAN", "starting_structure": "a calculated one from the Alexandria database"}, "values": {"host_band_gap_eV": 3.71, "stable_charges": [1, 0], "further_charges_may_be_stable": true, "transition_levels": [{"charges": "+1/0", "above_valence_band_eV": 2.02, "below_conduction_band_eV": 1.69}]}, "ground_state": {"method": "r²SCAN", "program": "our DFT code", "energy_above_hull_meV_per_atom": 24, "magnetic_order": "none"}, "notes_on_the_results": {"notes": ["Charges from +1 to −1 were calculated, in a supercell of 96 atoms whose images lie 9.8 Å apart. There, at one mean-value k-point, away from Γ, VASP relaxed 13 defect structures with PBEsol, and then, with r²SCAN, the best at each charge that the defect held. A relaxation stops, often at its first step in the second functional, once it is predicted to gain under 4 meV more in the first or 8 meV in the second, and that gain is counted. One that runs out of steps may have up to 50 meV left. The size correction (after Kumagai and Oba) uses a static permittivity of 16 to 75 by axis. Of three sites it is on the one that is lowest at a charge of +1, by 0.66 and 0.97 eV in PBEsol. Its other charges were started only there, and on another site its levels may differ. Of the four sites that O has, only three were calculated.", "VASP then ran HSE06 on three of the defect's structures and on the perfect cell, with the atoms held. Those are the states that were stable in r²SCAN or might become so, and the hybrid hasn't tested any other charge. The valence-band top is the perfect cell's highest level, moved by r²SCAN's step from its k-point to the true top, and the gap of 3.7 eV is HSE06's by our DFT code.", "As the Fermi level rises through the gap, the defect's charge goes from +1 to 0. (+1/0) lies 2.02 eV above the valence-band top and 1.69 eV below the conduction-band bottom. No negative state was found to be stable in the gap.", "Counting from the valence-band top, the study from r²SCAN's energies, in the same gap, has (+1/0) at 2.49 eV.", "At a charge of +1, it has 1 Ga at 2.23 Å, 1 V at 2.26 Å and 1 O at 2.67 Å, where O had 1 V at 1.64 Å, 1 Ga at 1.94 Å and 1 O at 2.66 Å, and lies 0.5 Å off the site. At a charge of 0, with one unpaired electron and 89% of the atoms' spin on one V, it has 1 Ga at 2.21 Å and 1 V at 2.28 Å, where O had 1 V at 1.64 Å and 1 Ga at 1.94 Å, and lies 0.6 Å off the site.", "At a charge of 0, HSE06 leaves a force of 1.0 eV/Å, net of any in the perfect cell, on an atom, so that state might gain up to some tenths of an eV by relaxing.", "At a charge of −1 the extra electrons spread widely from each of the search's usual starting structures that settled in PBEsol, whose conduction band lies too low. So four distorted starting structures were relaxed again at a k-point where that band lies 0.06 eV higher. None gave a settled structure with those electrons localised in the gap. A DX centre isn't ruled out.", "The remaining notes are on the crystal's structure and ground state.", "The crystal lies 24 meV per atom above another structure of this formula, one built by analogy with a form of InVO₄, in space group Cmcm."], "on_the_method": {"known_error": "Twenty donors' levels were 0.13 eV from measured ones on average, but the eight deeper than 0.1 eV were 0.3 off and the worst 1.2."}}, "run_times": {"this_property": ["Our DFT code, r²SCAN single point (12 atoms, 80 k-points): 9 s on 4 vCPUs (Intel Xeon).", "Our DFT code, HSE06 single point with band energies (12 atoms, 80 k-points, bands at 7 k-points): 1.8 min on 16 vCPUs (Intel Xeon).", "Our DFT code, r²SCAN single point with band energies (12 atoms, 196 k-points, bands at 4 k-points): 8 s on 4 vCPUs (Intel Xeon).", "Our DFT code, r²SCAN DFPT Γ-point phonons, permittivity and Born charges with their ground state (12 atoms, 108 k-points, further k-points of its own for the field's response): 27 s on 16 vCPUs (AMD EPYC).", "pydefect, finite-size charge corrections, 18 runs: 2 to 4 s each on 4 vCPUs, summing to 56 s.", "Its runs, timed or not, include those on the perfect crystal, and the semilocal search for the defect's structures."]}}